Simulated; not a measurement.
{"formula": "ZnS", "space_group": "F-43m", "property": "point defect", "of": {"defect": "Zn on S's site"}, "method": {"name": "HSE06 supercell at one k-point, with the atoms relaxed from where r²SCAN left them after a search in PBEsol, and corrected for its size, with r²SCAN's changes of energy in a larger supercell of 128 atoms", "program": "VASP 6.6.1, with our DFT code for the band gap and the permittivities, and pydefect 0.10.1 for the correction", "known_error": "This sort of defect wasn't checked systematically, but donors' levels deeper than 0.1 eV were 0.3 eV from measured ones on average, and anion vacancies' 0.5 eV; those tests had no larger supercell and no relaxation in the hybrid."}, "notes": ["Only the nearest neighbours are listed, so longer bonds may be left out.", "The remaining notes are on the crystal's structure and ground state.", "The gap in r²SCAN is typically 20 to 30% too narrow, by our tests."], "caution": "Some of these results are doubtful; see the notes after them.", "structure": {"cell": {"a": 5.39}, "sites": [["Zn", "4a", 0, 0, 0], ["S", "4c", 0.25, 0.25, 0.25]], "relaxed_in": "r²SCAN", "starting_structure": "a measured one from the Crystallography Open Database"}, "values": {"host_band_gap_eV": 3.37, "stable_charges": null, "transition_levels": [{"charges": "+2/+1", "above_valence_band_eV": 1.91, "below_conduction_band_eV": 1.46}, {"charges": "+1/0", "above_valence_band_eV": 2.17, "below_conduction_band_eV": 1.2}, {"charges": "0/-1", "above_valence_band_eV": null, "below_conduction_band_eV": null}], "capture_of_a_carrier": {"charge_before": 1, "captures": "hole", "zero_phonon_line_eV": 1.91, "relaxation_energy_eV": 0.64, "mean_phonon_energy_meV": 23, "huang_rhys_factor": 27.9, "classical_barrier_to_nonradiative_capture_eV": 0.64, "emission_peak_if_radiative_eV": 1.28, "emission_width_at_300_K_eV": 0.44}}, "ground_state": {"method": "r²SCAN", "program": "our DFT code", "energy_above_hull_meV_per_atom": 0, "magnetic_order": "none"}, "notes_on_the_results": {"notes": ["Charges from +2 to −4 were calculated, in a supercell of 54 atoms whose images lie 11.4 Å apart. There, at one mean-value k-point, away from Γ, VASP relaxed 22 defect structures with PBEsol, and then, with r²SCAN, the best at each charge that the defect held. A relaxation stops, often at its first step in the second functional, once it is predicted to gain under 4 meV more in the first or 8 meV in the second, and that gain is counted. One that runs out of steps may have up to 50 meV left. The size correction (after Kumagai and Oba) uses a static permittivity of 8.5.", "VASP then relaxed the perfect cell and seven of the defect's structures in HSE06, on the same lattice. The perfect cell's atoms hardly moved. The valence-band top is the perfect cell's highest level, moved by r²SCAN's step from its k-point to the true top, and the gap of 3.4 eV is HSE06's by our DFT code.", "The study in r²SCAN has these doubts. A separate search, for the crystal's doping limits, found this defect lower in the first supercell, with a formation energy at the valence-band top of 6.01 eV at a charge of −1. So which charges are stable isn't settled, nor is any level or energy that this undercuts. The hybrid started only from its structures, so a level beside a charge of −1 isn't settled here either.", "With r²SCAN, VASP also relaxed the states that are stable or nearly so in a larger supercell, of 128 atoms whose images lie 15.2 Å apart, and corrected them likewise. That changed their energies by −0.01 eV at +2, +0.11 eV at +1, +0.01 eV at 0, −0.24 eV at −1 and +0.14 eV at −2. HSE06 wasn't run in that cell, and its energies at those charges are given the same changes. A still larger cell might move a level by up to as much again, either way.", "As the Fermi level rises through the gap, the defect's charge seems to go from +2 to +1, then 0, then −1. (+2/+1) lies 1.91 eV above the valence-band top and 1.46 eV below the conduction-band bottom. (+1/0) lies 2.17 eV above the valence-band top and 1.20 eV below the conduction-band bottom. (0/−1) isn't settled, and came out 2.87 eV above the valence-band top and 0.50 eV below the conduction-band bottom.", "Counting from the valence-band top, the study from r²SCAN's energies, in the same gap, has (+2/+1) at 1.74 eV; (+1/0) at 2.06 eV; (0/−1) at 2.72 eV. Not all of that study's levels are settled.", "At a charge of −1, with one unpaired electron and 48% of the atoms' spin on three Zn, it has 4 Zn at 2.32 to 2.39 Å, where S had 4 Zn at 2.33 Å. At a charge of 0, it has 4 Zn at 2.38 to 2.50 Å, where S had 4 Zn at 2.33 Å. At a charge of +1, with one unpaired electron and 71% of the atoms' spin on three Zn, it has 4 Zn at 2.48 to 2.77 Å, where S had 4 Zn at 2.33 Å. At a charge of +2, it has 4 Zn at 2.74 to 2.87 Å, where S had 4 Zn at 2.33 Å.", "At a charge of −2 it can rearrange, but the best such structure that was found misses being stable by 0.42 eV where it comes nearest: it has 3 Zn at 2.40 to 2.60 Å and 2 S at 2.43 to 2.52 Å, where S had 4 Zn at 2.33 Å, and lies 1.8 Å off the site, and one Zn atom has moved 1.8 Å off its site.", "The defect's own relaxation in HSE06 gained 0.01 eV at +2, 0.01 eV at +1, 0.02 eV at 0, 0.01 eV at −1, 0.02 eV at −2, 0.02 eV at −3 and 0.02 eV at −4.", "At a charge of +1 the defect can capture a hole from the valence-band top, which frees 1.91 eV. The atoms then move, by 4.3 amu^½ Å in mass-weighted distance, and give 0.64 eV to phonons, so the emission peaks at 1.28 eV. Of that relaxation, 0.13 eV is the correction for the cell's size, mostly for the ions' polarisation beyond it. The motion and its forces are only those within the cell. By the forces that set off that motion, the phonons' mean energy is 23 meV, and so the Huang–Rhys factor is 28. That makes the band 0.28 eV wide at half its height in the cold, and 0.44 eV at 300 K. The two states' parabolas cross 0.64 eV up, which is the classical barrier to capture without light. Any error in HSE06's gap passes into these energies. Stiff modes rule the phonons' mean energy, so the Huang–Rhys factor is a lower bound. In our one test, HSE06 put the emission of C in GaN 0.6 eV too low.", "HSE06 often makes so wide a gap too narrow, by a few tenths of an eV or, in the widest, by over 2 eV, so levels may lie further from one edge or both than is given, and one just inside the true gap may be missed."]}, "run_times": {"this_property": ["Our DFT code, r²SCAN single point (2 atoms, 6×6×6 k-mesh): 4 s on 4 vCPUs (AMD EPYC).", "Our DFT code, HSE06 single point (2 atoms, 6×6×6 k-mesh): 4 s on 16 vCPUs (AMD EPYC).", "Our DFT code, r²SCAN single point with band energies (2 atoms, 432 k-points, bands at 4 k-points): 3 s on 4 vCPUs (AMD EPYC).", "Our DFT code, r²SCAN DFPT Γ-point phonons, permittivity and Born charges with their ground state (2 atoms, 7×7×7 k-mesh, 7×7×7 k-mesh for the density and further k-points of its own for the field's response): 7 s on 4 vCPUs (AMD EPYC).", "pydefect, finite-size charge corrections, 36 runs: 2 to 3 s each on 4 vCPUs, summing to 79 s.", "Its runs, timed or not, include those on the perfect crystal, and the semilocal search for the defect's structures."]}}